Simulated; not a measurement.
{"material": "amorphous SiO₂/largely crystalline HfO₂ with an oxide layer of 50% La and 50% Li", "family": "dipole layers between amorphous silica and largely crystalline hafnia", "design": {"dopant": "La", "codopant": "Li", "share": 50}, "added_cations_1e14_per_cm2": {"La": 3.63, "Li": 3.63}, "method": "Learned potentials made this structure. NEP89 quenched the two films, and PET-MAD relaxed them, and then, with every mass set to 25 u, melted the middle of the stack at 5000 K, held it at 3200 K for 4.5 ps, cooled it to 1400 K in 9 ps and then to 100 K, and relaxed it. r²SCAN at 500 eV (PAW, Γ point, dipole correction) then relaxed it for up to 12 steps, towards 0.12 eV/Å. Atoms tagged 0 stayed where the potentials put them, and those tagged 2 moved as one body. The undoped stacks' and crystalline oxides' values were calculated beforehand in the DFT code, with the same PAW files. A threshold shift is the vacuum step of a blank, which is the same stack with a layer of HfO₂, less this stack's.", "check_against_measurements": "This method missed its check: for six elements, differences between mean shifts were 0.32 V off, where 0.25 was allowed and predicting no change gives 0.44. That supports a large change's direction, and not its size. The other quantities are unchecked. No measured shift was compared for Li.", "limits": "There is no silicon channel, gate metal or fixed charge, and the layer was put at the interface by hand. The potentials have no explicit long-range electrostatics. PET-MAD's energies favour large dipoles more than r²SCAN's do, so it probably exaggerates differences between layers. The slab's free faces can set its gap. The melt's height is fixed by an assumed volume for each oxide, which the added thickness mostly repeats.", "note": "This is one small glass. Its step scatters from glass to glass by 0.6 to 1.2 V, depending on the layer, so only the mean of many is a prediction. A state's shares are as the DFT code divides it among the atoms, and another division would give other shares.", "zero_of_the_shifts": "The blank only adds HfO₂ to HfO₂, which should shift nothing, yet its vacuum step lies 0.26 ± 0.05 V from that of the stack with no layer, for an unknown cause. So the zero of these shifts is unsure by about that much, and those from the blank were mostly more negative than the measured ones.", "threshold_shift_of_all_cells_V": {"mean": -0.989, "standard_error": 0.079, "cells": 128, "mean_from_the_stack_with_no_layer": -0.724}, "r2SCAN": {"vacuum_step_hafnia_less_silica_eV": -0.839, "slab_gap_eV": 4.402, "highest_filled_state_shares": {"O": 0.96, "Si": 0.0, "Hf": 0.04, "La": 0.0, "Li": 0.0}, "lowest_empty_state_shares": {"O": 0.4, "Si": 0.0, "Hf": 0.59, "La": 0.0, "Li": 0.0}, "threshold_shift_V": -0.306, "largest_force_left_eV_per_angstrom": 0.274, "dopants": {"La": {"effective_coordination_number": 6.09, "oxygen_bond_angstrom": 2.473, "share_of_its_oxygens_on_Si": 0.48, "share_of_its_oxygens_on_Hf": 0.74}, "Li": {"effective_coordination_number": 3.46, "oxygen_bond_angstrom": 2.002, "share_of_its_oxygens_on_Si": 0.47, "share_of_its_oxygens_on_Hf": 0.67}}, "Si_O_Si_bridges": 43, "oxygens_on_one_Si": 11, "O_O_bonds": 0}, "structure_from_the_learned_potentials": {"cell_angstrom": [10.5, 10.5, 28.0], "elements": "O O O O O O O O O Si O O Si Si O Si Si Si O O O O O O O Si O O O O O Si O O O O O O O O O O Si Si Si O Si O O O Si O O O Si Si O O Si Si Si O Si O Si Si O O Si O Si Si O Hf O O Hf Hf Hf O O Hf Hf O O O O Hf O O O O Hf Hf Hf Hf Hf O O O O Hf Hf O O O Hf O Hf O O O Hf Hf O O Hf O O Hf O Hf O O O Hf Hf O O O O O O Hf O O O O O O O O O O La La O La O O Li O Li La O O Li O Li O", "tags": "0110111011010100010100100010011100100001110011011111110100010000010011112111221212211112112211111122211222221222112122222212122111112212221211111111111111111111", "positions_angstrom": [[2.528, 2.356, 7.716], [3.047, 7.799, 10.907], [9.529, 0.426, 10.465], [9.384, 2.866, 5.443], [3.157, 4.862, 14.066], [2.919, 3.181, 11.969], [8.885, 4.901, 16.855], [5.701, 1.542, 8.101], [4.949, 1.593, 10.481], [1.809, 7.824, 9.918], [9.777, 0.232, 5.713], [0.805, 6.672, 10.491], [1.121, 2.605, 8.49], [7.83, 0.956, 13.919], [4.651, 5.591, 5.173], [5.046, 5.304, 8.327], [5.757, 1.38, 6.488], [9.889, 9.511, 9.707], [10.267, 6.33, 7.529], [8.326, 1.746, 12.505], [6.161, 8.542, 7.831], [0.676, 4.146, 8.333], [4.832, 9.873, 11.992], [8.3, 8.687, 6.161], [2.06, 7.514, 8.314], [2.782, 2.344, 6.097], [2.738, 0.571, 11.164], [6.246, 7.569, 5.388], [6.214, 5.723, 7.296], [9.138, 8.171, 10.291], [0.971, 9.247, 9.918], [9.708, 6.69, 10.718], [2.756, 3.814, 5.409], [6.211, 10.37, 6.014], [7.44, 2.191, 10.016], [10.495, 1.789, 7.648], [9.468, 9.701, 8.167], [2.093, 6.323, 6.004], [4.251, 1.66, 5.875], [4.397, 9.62, 9.404], [1.226, 2.33, 10.062], [6.133, 8.122, 10.603], [6.706, 8.83, 6.334], [8.045, 3.649, 6.029], [4.212, 0.143, 10.682], [8.934, 10.238, 14.049], [3.29, 5.213, 5.992], [4.14, 8.277, 16.992], [6.455, 0.178, 13.991], [4.768, 6.695, 9.141], [1.97, 1.974, 11.448], [5.524, 3.991, 9.215], [7.251, 10.309, 11.216], [9.431, 6.521, 12.297], [1.117, 7.121, 7.043], [8.155, 1.117, 11.004], [1.428, 1.684, 5.448], [7.371, 4.934, 5.201], [9.78, 4.975, 8.295], [3.988, 3.816, 13.051], [6.162, 5.963, 5.69], [6.855, 2.518, 6.053], [9.676, 9.382, 6.596], [8.59, 4.231, 7.469], [10.389, 1.69, 6.017], [5.326, 8.255, 9.186], [3.717, 4.89, 7.522], [0.492, 8.458, 6.351], [6.332, 9.198, 11.863], [9.173, 5.47, 9.75], [5.905, 2.409, 9.444], [9.278, 5.969, 13.824], [3.439, 9.044, 22.827], [0.305, 0.269, 13.875], [1.863, 6.923, 16.042], [10.442, 4.901, 19.196], [1.69, 2.643, 22.397], [1.69, 7.892, 22.394], [1.444, 3.545, 18.77], [6.942, 6.603, 22.763], [3.353, 0.305, 15.466], [3.439, 5.228, 21.296], [5.19, 7.892, 22.395], [10.082, 2.427, 18.343], [2.135, 1.801, 17.742], [0.504, 1.295, 15.517], [4.613, 6.136, 18.196], [10.443, 10.479, 21.296], [9.821, 7.592, 17.751], [4.503, 2.664, 14.075], [10.438, 3.794, 22.82], [5.188, 9.359, 21.007], [5.146, 3.955, 18.477], [6.954, 0.975, 17.62], [5.046, 7.967, 18.854], [10.445, 6.138, 16.499], [0.243, 0.678, 17.5], [1.371, 4.446, 16.997], [10.441, 6.604, 22.763], [3.441, 1.354, 22.769], [1.69, 4.108, 21.005], [3.774, 0.306, 17.497], [2.548, 8.848, 15.503], [8.692, 9.363, 21.003], [1.692, 1.381, 20.815], [8.693, 6.634, 20.809], [8.69, 2.641, 22.389], [10.441, 9.046, 22.821], [8.7, 8.891, 18.731], [6.937, 3.792, 22.816], [5.186, 1.38, 20.809], [6.941, 1.353, 22.76], [8.663, 4.017, 18.564], [4.074, 6.284, 16.183], [5.19, 6.631, 20.811], [7.111, 10.419, 19.233], [5.188, 2.642, 22.39], [8.689, 4.111, 21.002], [8.695, 1.383, 20.807], [10.439, 5.228, 21.295], [1.692, 6.63, 20.811], [6.94, 10.476, 21.294], [6.897, 8.022, 18.24], [3.44, 3.795, 22.822], [7.128, 2.987, 17.563], [6.939, 5.228, 21.294], [3.44, 10.477, 21.3], [10.401, 10.059, 19.188], [1.715, 9.746, 17.205], [0.138, 5.27, 14.442], [3.319, 4.136, 19.233], [3.669, 9.654, 19.146], [1.693, 9.356, 21.003], [8.691, 7.894, 22.391], [5.922, 6.346, 15.483], [3.44, 6.603, 22.766], [10.44, 1.353, 22.766], [5.187, 4.109, 21.0], [8.173, 4.807, 13.771], [6.94, 9.044, 22.82], [6.894, 4.857, 19.21], [8.733, 10.338, 17.178], [9.065, 7.095, 15.006], [4.922, 1.877, 18.064], [2.507, 2.903, 15.554], [6.96, 8.481, 15.348], [5.717, 10.317, 16.705], [4.521, 6.875, 12.377], [4.485, 4.22, 16.548], [8.03, 2.118, 15.009], [9.304, 3.309, 13.922], [5.144, 4.672, 12.376], [1.641, 8.969, 19.032], [6.638, 4.054, 15.227], [3.804, 7.644, 14.466], [1.284, 9.135, 14.014], [4.73, 0.755, 14.148], [0.904, 1.704, 12.639], [1.772, 6.103, 14.194], [6.569, 8.157, 13.054]]}, "structure_after_r2SCAN": {"cell_angstrom": [10.5, 10.5, 28.0], "elements": "O O O O O O O O O Si O O Si Si O Si Si Si O O O O O O O Si O O O O O Si O O O O O O O O O O Si Si Si O Si O O O Si O O O Si Si O O Si Si Si O Si O Si Si O O Si O Si Si O Hf O O Hf Hf Hf O O Hf Hf O O O O Hf O O O O Hf Hf Hf Hf Hf O O O O Hf Hf O O O Hf O Hf O O O Hf Hf O O Hf O O Hf O Hf O O O Hf Hf O O O O O O Hf O O O O O O O O O O La La O La O O Li O Li La O O Li O Li O", "tags": "0110111011010100010100100010011100100001110011011111110100010000010011112111221212211112112211111122211222221222112122222212122111112212221211111111111111111111", "positions_angstrom": [[2.528, 2.356, 7.716], [3.038, 7.704, 10.855], [9.516, 0.269, 10.619], [9.384, 2.866, 5.443], [3.0, 4.572, 13.87], [2.914, 3.237, 11.589], [8.599, 4.416, 16.38], [5.701, 1.542, 8.101], [4.944, 1.569, 10.451], [1.784, 7.753, 9.918], [9.777, 0.232, 5.713], [0.761, 6.594, 10.448], [1.121, 2.605, 8.49], [7.637, 0.596, 13.789], [4.651, 5.591, 5.173], [5.046, 5.304, 8.327], [5.757, 1.38, 6.488], [9.856, 9.414, 9.705], [10.267, 6.33, 7.529], [8.38, 1.501, 12.558], [6.161, 8.542, 7.831], [0.676, 4.146, 8.333], [4.558, 9.843, 11.868], [8.3, 8.687, 6.161], [2.06, 7.514, 8.314], [2.782, 2.344, 6.097], [2.633, 0.616, 10.818], [6.246, 7.569, 5.388], [6.214, 5.723, 7.296], [9.092, 8.082, 10.259], [0.925, 9.163, 9.944], [9.667, 6.601, 10.674], [2.756, 3.814, 5.409], [6.211, 10.37, 6.014], [7.457, 2.187, 10.046], [10.495, 1.789, 7.648], [9.468, 9.701, 8.167], [2.093, 6.323, 6.004], [4.251, 1.66, 5.875], [4.331, 9.615, 9.265], [0.991, 2.332, 10.047], [6.017, 8.186, 10.636], [6.706, 8.83, 6.334], [8.045, 3.649, 6.029], [4.131, 0.14, 10.525], [8.656, 9.839, 13.844], [3.29, 5.213, 5.992], [3.769, 8.001, 16.489], [6.244, -0.015, 13.356], [4.789, 6.679, 9.152], [1.932, 1.985, 11.298], [5.53, 3.986, 9.217], [7.096, 10.276, 11.016], [9.354, 6.312, 12.213], [1.117, 7.121, 7.043], [8.082, 1.019, 10.986], [1.428, 1.684, 5.448], [7.371, 4.934, 5.201], [9.78, 4.975, 8.295], [3.892, 3.589, 12.863], [6.162, 5.963, 5.69], [6.855, 2.518, 6.053], [9.676, 9.382, 6.596], [8.59, 4.231, 7.469], [10.389, 1.69, 6.017], [5.307, 8.273, 9.19], [3.717, 4.89, 7.522], [0.492, 8.458, 6.351], [6.145, 9.333, 11.989], [9.113, 5.407, 9.713], [5.91, 2.401, 9.452], [9.198, 5.498, 13.61], [3.121, 8.857, 22.291], [-0.062, 0.069, 13.247], [1.503, 6.596, 15.684], [10.157, 4.632, 18.61], [1.372, 2.456, 21.861], [1.372, 7.705, 21.859], [1.157, 3.097, 18.333], [6.623, 6.416, 22.228], [2.962, -0.071, 14.942], [3.121, 5.041, 20.76], [4.872, 7.704, 21.86], [9.757, 2.064, 17.874], [1.77, 1.393, 17.213], [-0.005, 1.06, 14.955], [4.122, 5.848, 17.801], [10.125, 10.292, 20.76], [9.484, 7.213, 17.45], [4.171, 2.268, 13.748], [10.119, 3.607, 22.284], [4.87, 9.172, 20.471], [4.867, 3.575, 18.033], [6.634, 0.661, 17.009], [4.665, 7.679, 18.333], [10.238, 5.691, 16.364], [-0.135, 0.316, 16.948], [1.197, 4.062, 16.609], [10.122, 6.417, 22.227], [3.123, 1.167, 22.233], [1.372, 3.921, 20.469], [3.473, -0.084, 16.921], [2.121, 8.506, 14.97], [8.374, 9.176, 20.467], [1.374, 1.194, 20.279], [8.375, 6.446, 20.273], [8.372, 2.454, 21.854], [10.123, 8.859, 22.285], [8.366, 8.582, 18.344], [6.619, 3.605, 22.28], [4.868, 1.192, 20.273], [6.623, 1.166, 22.224], [8.338, 3.639, 18.147], [3.689, 5.932, 15.739], [4.872, 6.444, 20.276], [6.806, 10.153, 18.7], [4.87, 2.455, 21.854], [8.371, 3.924, 20.466], [8.377, 1.196, 20.271], [10.121, 5.04, 20.759], [1.374, 6.443, 20.276], [6.622, 10.289, 20.758], [6.554, 7.704, 17.763], [3.122, 3.608, 22.287], [6.753, 2.659, 17.297], [6.621, 5.041, 20.759], [3.122, 10.29, 20.765], [10.07, 9.788, 18.692], [1.282, 9.377, 16.658], [0.024, 4.718, 14.17], [3.032, 3.6, 18.778], [3.304, 9.367, 18.638], [1.375, 9.169, 20.467], [8.373, 7.707, 21.856], [5.577, 6.084, 15.054], [3.122, 6.416, 22.231], [10.122, 1.166, 22.231], [4.869, 3.922, 20.465], [8.096, 4.347, 13.459], [6.622, 8.857, 22.284], [6.594, 4.649, 18.701], [8.402, 9.869, 16.683], [8.95, 6.588, 14.806], [4.597, 1.492, 17.446], [2.095, 2.517, 15.032], [6.963, 7.985, 15.239], [5.436, 9.942, 16.103], [4.611, 6.654, 12.154], [4.304, 3.943, 16.151], [7.461, 1.526, 15.076], [9.388, 3.027, 14.109], [5.228, 4.367, 12.479], [1.289, 8.681, 18.502], [6.378, 3.833, 14.833], [3.301, 7.227, 13.977], [0.903, 8.965, 13.463], [4.397, 0.374, 13.724], [1.05, 1.682, 12.615], [1.566, 5.77, 13.785], [6.332, 8.056, 12.994]]}, "run_times": ["melt and quench of 2 cells with the learned potential PET-MAD, 64 runs (160 atoms): 3,018 to 5,734 s each on 4 vCPUs (AMD EPYC, Intel Xeon).", "r²SCAN relaxation, 128 runs (160 atoms): 147 to 932 s each on 16 vCPUs (AMD EPYC, Intel Xeon).", "HSE06 single point, 4 runs (160 atoms): 391 to 880 s each on 16 vCPUs (AMD EPYC, Intel Xeon)."]}